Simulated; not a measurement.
{"formula": "Hf3CSb", "space_group": "Cmcm", "property": "Mössbauer parameters", "of": {"nucleus": "121Sb"}, "method": {"name": "r²SCAN", "program": "dft", "known_error": "In our tests its isomer shifts missed 16 measured ones by 0.5 mm/s on average, and its quadrupole couplings missed 83 measured ones of various elements, three of them Sb's, by 10% in the median."}, "notes": ["The parameters are for atoms at rest. Velocities are for the γ ray of 37.13 keV. The coupling is eQVzz, for the ground level's tabulated quadrupole moment Q of −543 mb (Stone, IAEA, INDC(NDS)-0833, 2021).", "The isomer shift is against InSb, from the density at the nucleus by a straight line that is fitted to the measured shifts of 16 sites. In our tests that line put InSb itself at +0.47 mm/s, and not at zero. How well it ranks similar crystals hasn't been tested.", "Spin–orbit coupling is left out, which can move the gradients at and beside Hf and Sb. In our tests it moved some heavy elements' by next to nothing, and Bi's in Bi₂Se₃ by over half.", "Where the asymmetry is near 1, the signs and Vzz's axis say little."], "values": {"sites": {"Sb": {"isomer_shift_mm_per_s": 2.27, "quadrupole_coupling_mm_per_s": 2.89, "Vzz_1e21_V_per_m2": -6.58, "asymmetry": 0.82, "Vzz_axis": "along a"}}}, "structure": {"cell": {"a": 3.525, "b": 11.49, "c": 8.88}, "sites": [["Hf", "4c", 0, 0.046, 0.25], ["Hf", "8f", 0, 0.3751, 0.0488], ["C", "4a", 0, 0, 0], ["Sb", "4c", 0, 0.7459, 0.25]], "relaxed_in": "r²SCAN", "starting_structure": "a calculated one from the Alexandria database"}, "ground_state": {"method": "r²SCAN", "program": "dft", "energy_above_hull_meV_per_atom": 0, "magnetic_order": "none"}, "notes_on_the_results": {"notes": ["By Löwdin's projections, Sb's valence shell holds 1.42 s and 3.68 p electrons, of which the p orbital along the axis of Vzz holds 1.23 electrons, and the two across it 1.23 each on average. These counts move charge from anions to cations, so they compare only between sites with like neighbours, and to about 0.03 electron. In our tests an imbalance of under 0.2 electron followed the gradient poorly. In a few test crystals an s electron was worth about −19 mm/s of shift, and a p electron +1."]}, "run_times": {"this_property": ["r²SCAN single point with electric field gradients, 2 runs (10 atoms): 22 s (1,080 k-points) and 37 s (2,304 k-points) on 16 vCPUs (AMD EPYC).", "r²SCAN single point (10 atoms, 576 k-points): 59 s on 4 vCPUs (AMD EPYC).", "Together these used 20 vCPU-minutes."]}}